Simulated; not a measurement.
{"title": "A matched pair for the selective deposition of ZrO₂: Zr(NMe₂)₄, with AcOH as the inhibitor, on TiN(100) and on ZrO₂", "precursor": "Zr(NMe₂)₄ [tetrakis(dimethylamido)zirconium]", "inhibitor": "AcOH [acetic acid]", "co-reactant": "H₂O [water]", "series": ["Selective deposition: Zr(NMe₂)₄ [tetrakis(dimethylamido)zirconium], after each inhibitor, on two surfaces. The first is bare TiN(100), and the second is hydroxylated monoclinic ZrO₂(-111), with 4.5 bridging OH per nm²"], "method": "Plane-wave PAW DFT, on periodic slabs. Learned potentials quenched any glass and proposed the poses and paths, and r²SCAN+rVV10 refined the lowest, so it gives the structures, bond lengths and charges. The other functionals' energies are single points on those structures, with hybrids only where the slab has a gap. A lower pose or path may exist, and only a few sorts of first reaction were searched. On a layer those were up to three sorts at what is left of the surface, and one attack on the inhibitor.", "known_errors": "Such calculations failed our test of whether they predict a measured selectivity. A kinetic rule, which we fixed beforehand, turned their energies into a call of growth on one surface, on the other, or with no selectivity. It was right for 22 of 50 published cases (44%), where always saying “no selectivity” is right for 25. Of the 25 selective cases it got 6 and had 3 backwards, and it called 9 of the other 25 selective. Where all the functionals agreed it was right for 19 of 38. On 24 further cases it got 11, as does that same guess. This tests the slabs, the energies and that rule together, and says nothing of any one energy's accuracy. The simpler comparisons of rates that are given here weren't tested themselves, and neither they nor the methods' agreement should be read as a forecast of whether or where a film grows. Each surface is one small, ideal patch, which is taken to stay as it is. A rate is that of the most reactive site that was found, however scarce, so a face with few such sites can seem as reactive as one with many. Steps, grain boundaries, dirt, later reactions, the precursor's decomposition in the gas and the growth of nuclei are left out, so a ratio of first steps' rates isn't a film's selectivity. This method's transition states missed our check against measurements: r²SCAN+rVV10 put 18 of 19, mostly of small molecules on silicon and metals, lower against the gas than experiments do, and was off by 0.38 eV on average (76% of their mean size, or 3.7 decades in a rate at 250 °C), and rev-vdW-DF2 by 0.30 eV (59%). A second check judged r²SCAN+rVV10's mean errors by pass marks that we fixed beforehand. Its measurements are mostly of small molecules, and its desorptions mostly of weakly bound ones, near 200 K. The 55 free-energy barriers to desorption from metals were 22% off, mostly too high, which passes, but is no better than guessing one value for all (rev-vdW-DF2 was 30% off, mostly too low, and misses). Without Au and Ag r²SCAN+rVV10's error is 32%, which would miss. The 31 on bare oxides and graphite were 18% off, which passes (rev-vdW-DF2 was 29% off, and misses). The 20 prefactors of desorption were 1.5 decades off, mostly too high, which only just passes, but is no better than guessing one value for all. The 16 free-energy barriers to a first reaction on metals were 26% off, mostly too low, which misses (rev-vdW-DF2 was 26% off, mostly too low, and misses). The 14 free-energy barriers to a layer's decomposition on metals were 51% off, mostly too high, which misses, and is no better than guessing one value for all (rev-vdW-DF2 was 50% off, and misses). The worst was four times too high, in a perfect layer that left its fragments no free site, and 3 more layers gave no value. The 10 chances that a precursor reacts at a collision were 4.2 decades off, too high in 8, which misses, and is no better than guessing one value for all (rev-vdW-DF2 was 4.0 decades off, too high in 8, and misses). About half of those references are our estimates from the dose that saturates a face, whereas the calculation is for its best site. The 12 chances that H₂ or CH₄ reacts at a collision with a metal were 1.6 decades off, too high in 12, which passes (rev-vdW-DF2 was 1.0 decades off, too high in 10, and passes). The 43 full layers' densities were 27% off, which misses. On metals the outcome was right for 42 of 43 molecules that react on heating, and 18 of 27 that leave whole, which misses. Another 5 of its slowest cases hadn't ended. No rate was checked for a precursor of Mo, Ru or Hf, on a native oxide, or for any precursor on a layer. ", "definitions": "Energies are electronic ones, in eV, with no zero-point term. A binding energy, a top and a reaction energy count from the surface and the molecule apart, and are negative where they lie lower. A reaction's top is its highest saddle, or what stands in for one, and its products may lie higher still. Its barrier is that top above the whole molecule's bound state, as it's given. No barrier was searched between that state and the gas or a path's start, so the desorption barrier is taken as the binding's size. A reaction's values are those of the site where its path was followed, and its product may lie lower at another. A table of the fastest reaction's rates takes each method's own fastest at each temperature. But on a layer each reaction's way in from the gas was followed too, and gives the top where it's the harder step. A layer's loss counts from the intact layer, with any co-reactant apart. It's that of one of the better-held molecules, so a weaker one may go sooner, and the last ones later. A method that has no value for it is given r²SCAN+rVV10's in the fates. Those and the uptakes are a freshly dosed layer's, before any co-reactant. A star marks what is bound to the surface, and ·H a molecule or ligand that has taken up a hydrogen.", "rates": {"about": "Rates are by transition-state theory, from each named method's energies on r²SCAN+rVV10's structures, with a value for each temperature. The spread is the range of the methods' logarithms. rev-vdW-DF2 and optB88-vdW are close kin, so their agreement shows little. Gases are ideal, with their translation, rigid rotation, symmetry number and spin. Calculated vibrations are r²SCAN+rVV10's harmonic ones, of the whole molecule and of the surface's light atoms that it engages. A small imaginary one counts as real, and any under 50 cm⁻¹ is raised to that. Estimated vibrations come from a rule of ours, which turns a gas's rigid motions into soft vibrations and is fitted to calculated ones, so their prefactors are only typical ones. On 919 calculated states, most of them outside that fit, it misses the free energy's thermal part by 12% on average (about 13-fold in a rate at 280 °C), and by far more with bulky ligands, so it's shifted to match a like calculated state where there is one. For a bulky precursor that is bonded or reacting on an insulator's layer, that shift instead comes from fits of ours to how tightly its structure is held, made on about 4,000 calculated states. With each face left out in turn, they miss those states' thermal part by 5% on average (about threefold in a rate at 250 °C). They're less sure in the most crowded states, and at a top that is no saddle. On a conductor's layer the same fits are used, and are less sure, since they were made on insulators. They're corrected there by half of their mean miss on the clean face, for that precursor or else for others. Every site is taken to cover 0.2 nm², to match the calculated one, to ignore its neighbours and to trap each molecule that strikes it while it's empty. Desorption follows from that by detailed balance. “At once” marks a constant over kT/h, about 10¹³ s⁻¹, where this theory fails and no spread is given. A reaction's rate is how fast an unreacted site is converted for good, if that were its only reaction. A product can fall back until its by-product leaves, or until a further step uses it up, which is assumed to take a second. Only the time that a site spends unreacted is counted, so a rate can exceed that step's. A reaction with no barrier, whose product lies below the bound molecule, is taken straight from the gas, with no wait as that molecule, so its rate is an upper limit. A layer's group that leaves as a molecule counts as lost only once it's in the gas. An H atom that splits off an arriving molecule on a metal is assumed not to return. The rate includes the wait for a molecule, so it can't exceed the collisions, and methods that all reach that limit may still differ on the barrier. Tunnelling, other conformers and a weakly bound molecule's free gliding are left out, so the spread isn't the whole error. These are single steps on an ideal face, and not rates of growth.", "celsius": [150, 250, 350], "pressures_Pa": {"precursor": 10, "inhibitor": 100, "co-reactant": 100}}, "surfaces": {"TiN(100)": {"is": "bare TiN(100)", "work_function_eV": {"r²SCAN+rVV10": 2.79}}, "ZrO₂": {"is": "hydroxylated monoclinic ZrO₂(-111), with 4.5 bridging OH per nm²", "note": "Every OH bridges two Zr, whereas half of those on the like face of HfO₂ are terminal, so the two differ in their sites as well as their cation.", "slab's_band_edges_from_the_vacuum_eV": {"r²SCAN+rVV10": {"highest_filled": -6.52, "lowest_empty": -2.09}, "HSE06-D3(BJ)": {"highest_filled": -7.22, "lowest_empty": -1.67}}}}, "precursor_on_the_clean_surfaces": {"TiN(100)": {"cell": "1.16 nm², 104 atoms before the gas, 3×3 k-points and 510 eV", "whole_molecule": {"held_by": "1 bond between its Zr and the face's N and 3 bonds between its N and the face's Ti", "shortest_distances_Å": {"its Zr to the face's N": 2.33, "its N to the face's Ti": 2.27}, "its_most_stretched_bond": "Zr–N, by 8%", "bader_charge_of_the_bound_molecule_e": -0.29, "binding_energy_eV": {"r²SCAN+rVV10": -3.19, "rev-vdW-DF2": -2.66, "optB88-vdW": -2.96, "spread": "0.53 eV (17%)"}, "vibrations": "calculated", "desorption": {"log10_prefactor_per_second_at_250_C": 23.9, "log10_rate_constant_per_second": {"r²SCAN+rVV10": [-12.9, -5.8, -1.1], "rev-vdW-DF2": [-6.6, -0.8, 3.2], "optB88-vdW": [-10.1, -3.6, 0.8], "spread": [6.3, 5.0, 4.3]}}}, "fastest_reaction_by_r²SCAN+rVV10_at_250_C": {"equation": "Zr(NMe₂)₄ → C₈H₂₃N₄Zr* + H*, by C–H scission, on the face's metal atoms", "doubts": ["Some of these results are doubtful; see the notes after them."], "sort": "scission of one of its C–H bonds on the face's metal atoms", "lengths_at_its_top_Å": {"C–H, parting": 1.53}, "bader_charge_of_the_gas's_atoms_at_its_end_e": -1.2, "reaction_energy_eV": {"r²SCAN+rVV10": -3.23, "rev-vdW-DF2": -2.49, "optB88-vdW": -2.82, "spread": "0.74 eV (23%)"}, "vibrations": "calculated", "log10_prefactor_per_second_at_250_C": 12.3, "notes_on_the_results": {"doubts": ["By r²SCAN+rVV10 at 250 °C its H could return within a second, so its rate holds only if that H is carried off.", "On its path the molecule comes near its periodic image, so the values include that contact."]}}, "other_reactions": [{"equation": "Zr(NMe₂)₄ → Zr(NMe₂)₃* + NMe₂*", "doubts": ["Some of these results are doubtful; see the notes after them."], "r²SCAN+rVV10": {"reaction_energy_eV": -2.54}, "notes_on_the_results": {"doubts": ["At 250 °C its product mostly falls back.", "On its path the molecule comes near its periodic image, so the values include that contact."]}}, {"equation": "Zr(NMe₂)₄ → C₈H₂₃N₄Zr* + H*, by C–H scission, with the H going to the face's N", "r²SCAN+rVV10": {"reaction_energy_eV": -2.06}, "notes_on_the_results": {"doubts": ["At 250 °C its product mostly falls back."]}}]}, "ZrO₂": {"cell": "1.33 nm², 126 atoms before the gas, 1×1 k-points and 540 eV", "doubts": ["Some of these results are doubtful; see the notes after them."], "whole_molecule": {"held_by": "2 bonds between its Zr and the face's O, 2 bonds between its N and the face's Zr and 1 hydrogen bond between its N and the face's H", "shortest_distances_Å": {"its Zr to the face's O": 2.18, "its N to the face's Zr": 2.41, "its N to the face's H": 1.94}, "its_most_stretched_bond": "Zr–N, by 14%", "bader_charge_of_the_bound_molecule_e": 0.07, "binding_energy_eV": {"r²SCAN+rVV10": -3.07, "rev-vdW-DF2": -2.44, "optB88-vdW": -2.83, "HSE06-D3(BJ)": -3.25, "ωB97M-V": -3.32, "spread": "0.88 eV (29%)"}, "vibrations": "calculated", "desorption": {"log10_prefactor_per_second_at_250_C": 25.5, "log10_rate_constant_per_second": {"r²SCAN+rVV10": [-9.2, -2.6, 1.9], "rev-vdW-DF2": [-1.7, 3.5, 7.0], "optB88-vdW": [-6.4, -0.2, 3.9], "HSE06-D3(BJ)": [-11.4, -4.3, 0.5], "ωB97M-V": [-12.2, -5.0, -0.1], "spread": [10.5, 8.5, 7.1]}}}, "fastest_reaction_by_r²SCAN+rVV10_at_250_C": {"equation": "O–H* + Zr(NMe₂)₄ → O–Zr(NMe₂)₃* + HNMe₂", "doubts": ["Its top is the highest structure on the lowest way through all that DFT's search calculated, and may be no true saddle.", "Some of these results are doubtful; see the notes after them."], "sort": "exchange of its NMe₂ with the face's O–H", "lengths_at_its_top_Å": {"O–H, parting": 1.18, "H–N, forming": 1.37, "Zr–O, forming": 2.15}, "reaction_energy_with_the_by_product_in_the_gas_eV": {"r²SCAN+rVV10": -3.21, "rev-vdW-DF2": -2.76, "optB88-vdW": -3.01, "HSE06-D3(BJ)": -3.55, "ωB97M-V": -3.41, "spread": "0.79 eV (25%)"}, "desorption_barrier_of_the_by_product_eV": {"r²SCAN+rVV10": 0.7, "rev-vdW-DF2": 0.63, "optB88-vdW": 0.76, "HSE06-D3(BJ)": 0.72, "ωB97M-V": 0.69, "spread": "0.13 eV (19%)"}, "vibrations": "calculated", "log10_prefactor_per_second_at_250_C": 13.0, "notes_on_the_results": {"doubts": ["An approximate top stands in for its transition state, so its rate is rough."]}}, "other_reactions": [{"equation": "Zr(NMe₂)₄ → Zr(NMe₂)₃* + NMe₂*, with further changes of bonds", "doubts": ["Some of these results are doubtful; see the notes after them."], "r²SCAN+rVV10": {"reaction_energy_eV": -4.16}, "notes_on_the_results": {"doubts": ["Another proposed path, which might be lower, came to nothing in DFT.", "Bonds other than its own changed too, and the energies include that.", "A path with a saddle 0.12 eV lower was passed over, for its poorer product or its other stages."]}}], "notes_on_the_results": {"doubts": ["The face has rearranged under the bound molecule, in that 1 of its Zr–O bonds parted. The binding includes that, and no barrier to it was searched for."]}}}, "inhibitor_on_the_clean_surfaces": {"TiN(100)": {"cell": "1.16 nm², 104 atoms before the gas, 3×3 k-points and 540 eV", "doubts": ["Some of these results are doubtful; see the notes after them."], "whole_molecule": {"held_by": "1 bond between its O and the face's Ti and 1 hydrogen bond between its H and the face's N", "shortest_distances_Å": {"its O to the face's Ti": 2.17, "its H to the face's N": 1.56}, "its_most_stretched_bond": "O–H, by 9%", "bader_charge_of_the_bound_molecule_e": -0.11, "binding_energy_eV": {"r²SCAN+rVV10": -1.21, "rev-vdW-DF2": -1.04, "optB88-vdW": -1.12, "spread": "0.17 eV (14%)"}, "vibrations": "calculated", "desorption": {"log10_prefactor_per_second_at_250_C": 17.2, "log10_rate_constant_per_second": {"r²SCAN+rVV10": [3.3, 5.9, 7.7], "rev-vdW-DF2": [5.2, 7.5, 9.1], "optB88-vdW": [4.4, 6.8, 8.5], "spread": [1.9, 1.6, 1.4]}}}, "fastest_reaction_by_r²SCAN+rVV10_at_250_C": {"equation": "AcOH → OAc* + H*, by O–H scission, with the H going to the face's N", "sort": "scission of its O–H bond at the face's N", "lengths_at_its_top_Å": {"O–H, parting": 1.17, "H–N, forming": 1.35}, "bader_charge_of_the_gas's_atoms_at_its_end_e": -0.4, "reaction_energy_eV": {"r²SCAN+rVV10": -1.87, "rev-vdW-DF2": -1.57, "optB88-vdW": -1.7, "spread": "0.30 eV (16%)"}, "vibrations": "calculated"}, "notes_on_the_results": {"doubts": ["The program warned of the electronic state or energy of the bound molecule (density in vacuum)."]}}, "ZrO₂": {"cell": "1.33 nm², 126 atoms before the gas, 1×1 k-points and 540 eV", "doubts": ["Some of these results are doubtful; see the notes after them."], "whole_molecule": {"held_by": "1 bond between its O and the face's Zr and 1 hydrogen bond between its H and the face's O", "shortest_distances_Å": {"its O to the face's Zr": 2.22, "its H to the face's O": 1.36}, "its_most_stretched_bond": "O–H, by 13%", "bader_charge_of_the_bound_molecule_e": -0.03, "binding_energy_eV": {"r²SCAN+rVV10": -1.53, "rev-vdW-DF2": -1.36, "optB88-vdW": -1.48, "HSE06-D3(BJ)": -1.56, "ωB97M-V": -1.49, "spread": "0.20 eV (13%)"}, "vibrations": "calculated", "desorption": {"log10_prefactor_per_second_at_250_C": 17.1, "log10_rate_constant_per_second": {"r²SCAN+rVV10": [-0.8, 2.6, 4.9], "rev-vdW-DF2": [1.2, 4.2, 6.3], "optB88-vdW": [-0.1, 3.2, 5.4], "HSE06-D3(BJ)": [-1.2, 2.3, 4.7], "ωB97M-V": [-0.3, 3.1, 5.3], "spread": [2.4, 1.9, 1.6]}}}, "fastest_reaction_by_r²SCAN+rVV10_at_250_C": {"equation": "OH* + AcOH → OAc* + H₂O", "doubts": ["Some of these results are doubtful; see the notes after them."], "sort": "condensation of its O–H with the face's O–H group", "reaction_energy_with_the_by_product_in_the_gas_eV": {"r²SCAN+rVV10": -1.11, "rev-vdW-DF2": -1.0, "optB88-vdW": -1.07, "HSE06-D3(BJ)": -1.2, "ωB97M-V": -1.16, "spread": "0.20 eV (18%)"}, "desorption_barrier_of_the_by_product_eV": {"r²SCAN+rVV10": 0.59, "rev-vdW-DF2": 0.48, "optB88-vdW": 0.52, "HSE06-D3(BJ)": 0.47, "ωB97M-V": 0.52, "spread": "0.12 eV (20%)"}, "vibrations": "calculated", "notes_on_the_results": {"doubts": ["No barrier was found on the path to its product, so its rate is an upper limit."]}}, "other_reactions": [{"equation": "AcOH → OAc* + H*, by O–H scission", "r²SCAN+rVV10": {"reaction_energy_eV": -1.54}, "notes_on_the_results": {"doubts": ["No barrier was found.", "At 250 °C its product mostly falls back."]}}], "notes_on_the_results": {"doubts": ["The face has rearranged under the bound molecule, in that 1 of its Zr–O bonds parted. The binding includes that, and no barrier to it was searched for."]}}}, "inhibitor_layers": {"TiN(100)": {"form": "a layer of C₂H₃O₂ from AcOH, held by O–Ti bonds (AcOH → C₂H₃O₂* + ½ H₂)", "molecules_in_the_cell": 10, "molecules_per_nm2": 5.6, "height_Å": 4.5, "bonds_to_the_face": {"O–Ti": {"for_each_molecule": 2.0, "mean_Å": 2.05}}, "share_of_the_face_hidden_from_above": 0.87, "widest_opening_from_above_Å": 1.7, "widest_opening_with_one_missing_Å": 4.1, "energy_of_adding_the_first_eV": {"r²SCAN+rVV10": -2.52, "rev-vdW-DF2": -2.22, "optB88-vdW": -2.38, "spread": "0.30 eV (12%)"}, "loss_by_heat": {"equation": "C₂H₃O₂* → C₂H₃O* + O*", "doubts": ["An acid's layer on a metal may also decompose by C–H scission, which wasn't searched, and so may go far sooner than this.", "Some of these results are doubtful; see the notes after them."], "reaction_energy_eV": {"r²SCAN+rVV10": 1.97, "rev-vdW-DF2": 2.08, "optB88-vdW": 1.93, "spread": "0.15 eV (8%)"}, "vibrations": "calculated and estimated", "log10_rate_of_crossing_its_top_per_molecule_per_second": {"r²SCAN+rVV10": [-13.0, -7.9, -4.5], "rev-vdW-DF2": [-13.8, -8.6, -5.1], "optB88-vdW": [-12.5, -7.6, -4.2], "spread": [1.3, 1.0, 0.9]}, "notes_on_the_results": {"doubts": ["By r²SCAN+rVV10 at 250 °C its product mostly falls back, so its rate of crossing is an upper limit on its decomposing by this path.", "In C₂H₃O₂* → C₂H₃O* + O* nothing was followed to the gas. Its products lie where the path ended, which may be far above their lowest places. So the molecule may decompose nearly as fast as it crosses that top."]}}, "loss_by_H₂O": {"equation": "C₂H₃O₂* + H₂O → AcOH + OH*", "doubts": ["Some of these results are doubtful; see the notes after them."], "note": "In r²SCAN+rVV10 its top is crossed far faster than this, and the rate is set by the escape of what leaves.", "reaction_energy_with_the_by_product_adsorbed_eV": {"r²SCAN+rVV10": 0.46, "rev-vdW-DF2": 0.58, "optB88-vdW": 0.5, "spread": "0.12 eV (26%)"}, "reaction_energy_with_the_by_product_in_the_gas_eV": {"r²SCAN+rVV10": 1.49, "rev-vdW-DF2": 1.41, "optB88-vdW": 1.52, "spread": "0.11 eV (7%)"}, "vibrations": "calculated", "log10_rate_per_molecule_per_second": {"r²SCAN+rVV10": [-10.3, -6.9, -4.7], "rev-vdW-DF2": [-9.4, -6.3, -4.3], "optB88-vdW": [-10.7, -7.3, -5.0], "spread": [1.3, 1.0, 0.7]}, "notes_on_the_results": {"doubts": ["A stretch of its way has no located saddle, and a higher one may lie there.", "Its saddle is very loose, or another motion's."]}}}, "ZrO₂": {"form": "a layer of C₂H₃O₂ from AcOH, held by O–Zr bonds, in place of some of the face's OH (AcOH + OH* → C₂H₃O₂* + H₂O)", "molecules_in_the_cell": 6, "molecules_per_nm2": 4.5, "height_Å": 3.0, "bonds_to_the_face": {"O–Zr": {"for_each_molecule": 2.5, "mean_Å": 2.29}, "C–Zr": {"for_each_molecule": 0.2, "mean_Å": 2.72}}, "share_of_the_face_hidden_from_above": 0.72, "widest_opening_from_above_Å": 3.2, "widest_opening_with_one_missing_Å": 4.3, "energy_of_adding_the_first_eV": {"r²SCAN+rVV10": -1.11, "rev-vdW-DF2": -1.0, "optB88-vdW": -1.07, "HSE06-D3(BJ)": -1.19, "ωB97M-V": -1.16, "spread": "0.19 eV (17%)"}, "loss_by_H₂O": {"equation": "C₂H₃O₂* + H₂O → AcOH + OH*", "doubts": ["Some of these results are doubtful; see the notes after them."], "note": "In r²SCAN+rVV10 its top is crossed far faster than this, and the rate is set by the escape of what leaves.", "reaction_energy_with_the_by_product_adsorbed_eV": {"r²SCAN+rVV10": 0.06, "rev-vdW-DF2": 0.17, "optB88-vdW": 0.11, "HSE06-D3(BJ)": 0.15, "ωB97M-V": 0.13, "spread": "0.11 eV"}, "reaction_energy_with_the_by_product_in_the_gas_eV": {"r²SCAN+rVV10": 1.16, "rev-vdW-DF2": 1.02, "optB88-vdW": 1.14, "HSE06-D3(BJ)": 1.1, "ωB97M-V": 1.24, "spread": "0.22 eV (19%)"}, "vibrations": "calculated", "log10_rate_per_molecule_per_second": {"r²SCAN+rVV10": [-8.4, -3.5, -1.4], "rev-vdW-DF2": [-5.1, -2.0, -1.1], "optB88-vdW": [-7.3, -3.0, -1.2], "HSE06-D3(BJ)": [-6.5, -2.6, -1.2], "ωB97M-V": [-9.4, -4.2, -2.0], "spread": [4.3, 2.2, 0.9]}, "notes_on_the_results": {"doubts": ["A stretch of its way has no located saddle, and a higher one may lie there.", "Its saddle is very loose, or another motion's.", "The layer is crowded, in that its weakest molecule gains 0.8 eV less than a lone one in r²SCAN+rVV10. Any one molecule's loss can relieve that, so a fast loss may only thin the layer."]}}}}, "precursor_on_a_full_layer": {"TiN(100)": {"cell": "1.78 nm², with 230 atoms in the slab and its layer, 2×2 k-points and a cutoff of 540 eV", "not_searched": ["The clean face's reaction Zr(NMe₂)₄ → C₈H₂₃N₄Zr* + H*, by C–H scission, with the H going to the face's N wasn't searched here.", "The clean face's reaction Zr(NMe₂)₄ → Zr(NMe₂)₃* + NMe₂* wasn't searched here."], "whole_molecule": {"held_by": "no bond or hydrogen bond, going by distances", "shortest_distances_Å": {"its Zr to an inhibitor's H": 2.97}, "height_of_its_Zr_above_the_undisturbed_layer's_highest_heavy_atom_Å": 2.8, "bader_charge_of_the_bound_molecule_e": 0.04, "binding_energy_eV": {"r²SCAN+rVV10": -0.55, "rev-vdW-DF2": -0.32, "optB88-vdW": -0.68, "spread": "0.36 eV (65%)"}, "vibrations": "estimated", "desorption": {"log10_rate_constant_per_second": {"r²SCAN+rVV10": ["at once", "at once", "at once"], "rev-vdW-DF2": ["at once", "at once", "at once"], "optB88-vdW": [12.2, "at once", "at once"]}}}, "fastest_reaction_by_r²SCAN+rVV10_at_250_C": {"equation": "[C₂H₃O₂]* + Zr(NMe₂)₄ → NMe₂* + [C₂H₃O₂]Zr(NMe₂)₃*, where the inhibitor's group is in square brackets", "doubts": ["Its way in between the inhibitors wasn't followed all the way from the gas, and may have a higher point.", "Some of these results are doubtful; see the notes after them."], "sort": "an attack at the O that anchors the inhibitor, with a ligand going to the face's Ti", "lengths_at_its_top_Å": {"Zr–N, parting": 2.44, "Zr–O, forming": 2.16, "N–Ti, forming": 2.47}, "vibrations": "estimated", "log10_prefactor_per_second_at_250_C": 7.1, "notes_on_the_results": {"doubts": ["Its saddle wasn't followed down to the reactants and the products."]}}}}, "precursor_on_a_layer_with_one_molecule_missing": {"TiN(100)": {"cell": "1.78 nm², with 223 atoms in the slab and its layer, 2×2 k-points and a cutoff of 540 eV", "not_searched": ["The clean face's reaction Zr(NMe₂)₄ → C₈H₂₃N₄Zr* + H*, by C–H scission, with the H going to the face's N wasn't searched here.", "The clean face's reaction Zr(NMe₂)₄ → Zr(NMe₂)₃* + NMe₂* wasn't searched here.", "The products of scission of one of its C–H bonds on the face's metal atoms didn't keep their bonds as DFT relaxed them."], "whole_molecule": {"held_by": "no bond or hydrogen bond, going by distances", "shortest_distances_Å": {"its H to the face's Ti": 2.45}, "height_of_its_Zr_above_the_undisturbed_layer's_highest_heavy_atom_Å": 1.5, "bader_charge_of_the_bound_molecule_e": 0.02, "binding_energy_eV": {"r²SCAN+rVV10": -1.23, "rev-vdW-DF2": -0.98, "optB88-vdW": -1.42, "spread": "0.44 eV (36%)"}, "vibrations": "estimated", "desorption": {"log10_prefactor_per_second_at_250_C": 19.0, "log10_rate_constant_per_second": {"r²SCAN+rVV10": [5.7, 8.3, 10.0], "rev-vdW-DF2": [8.6, 10.6, 11.9], "optB88-vdW": [3.4, 6.4, 8.4], "spread": [5.2, 4.2, 3.5]}}}}}, "run_times": {"about": "Measured hours of all the calculations that this pair draws on, most of which other records share. A card is a GPU.", "programs": ["dft", "dft", "PET-MAD-S 1.6.0", "dft-python", "simple-dftd3 1.7"], "r²SCAN+rVV10": {"core_hours": 1637.3}, "rev-vdW-DF2": {"core_hours": 129.19}, "optB88-vdW": {"core_hours": 203.69}, "HSE06-D3(BJ)": {"core_hours": 90.97, "card_hours": 0.11}, "ωB97M-V": {"core_hours": 190.01, "card_hours": 0.26}, "searches, and other runs": {"core_hours": 1170.42, "card_hours": 0.31}}}